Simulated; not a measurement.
{"formula": "ScV2O6", "space_group": "Cm", "property": "surface energy and band edges", "of": {"face": "(2 0 -1)", "terminations": ["O, with V at 1.64 Å and O at 1.96 Å beneath it as cut", "O, with V at 1.62 Å and O at 1.91 Å beneath it as cut"]}, "method": {"name": "r²SCAN+U (U = 1 eV on V) on a slab, with HSE06 for the band edges that are marked so", "program": "dft"}, "notes": ["Those differ slightly, which adds to the error of any difference between the runs, and can by itself fail a check.", "The cut isn't flat, but goes round some atoms.", "The cut breaks 7.3 Sc–O (2.05 to 2.14 Å) bonds per nm², for the two new faces together.", "The slab's two sides differ, so its energy and stress are their means, and any pair of numbers is in the order of the terminations.", "The slab is bare and stoichiometric. A learned potential (PET-OMat) chose its cut and starting positions, from which r²SCAN+U relaxed it, with its middle held.", "The remaining notes are on the crystal's structure and ground state.", "r²SCAN+U can choose the wrong magnetic order, or give one to a crystal that really has none.", "A U can give moments to a compound with one d electron that really has none, as it does the metal SrVO₃, and VO₂, whose ions really pair."], "caution": "Some of these results are doubtful; see the notes after them.", "structure": {"cell": {"a": 10.079, "b": 3.489, "c": 6.944, "beta": 100}, "sites": [["Sc", "2a", 0, 0, 0], ["V", "2a", 0.2389, 0, 0.6654], ["V", "2a", 0.7427, 0, 0.3028], ["O", "2a", 0.0962, 0, 0.7479], ["O", "2a", 0.1959, 0, 0.3747], ["O", "2a", 0.3692, 0, 0.8594], ["O", "2a", 0.6008, 0, 0.0918], ["O", "2a", 0.7718, 0, 0.5945], ["O", "2a", 0.8866, 0, 0.2184]], "relaxed_in": "r²SCAN+U (U = 1 eV on V)", "starting_structure": "a calculated one from the Alexandria database", "slab": {"atoms": 45, "thickness_A": 22.0, "surface_cell": {"a": 3.49, "b": 8.03, "gamma": 77.5}}}, "values": {"mean_surface_energy_J_per_m2": null, "ionisation_energy_eV": null, "electron_affinity_eV": null}, "ground_state": {"method": "r²SCAN+U", "program": "dft", "energy_above_hull_meV_per_atom": 56, "magnetic_order": "ferromagnetic", "kind_of_order_is_decided_in_this_method": false}, "notes_on_the_results": {"notes": ["The slab, or the cell that it's set against, may not have kept the crystal's state of spins and orbitals, since the slab has under a quarter of that cell's gap. So its figures are unreliable, and none is given as a value.", "In the slab's middle, the orbitals that have a U started from the crystal's own filling. Near its faces they went on from a thinner slab's, which had started from that too. The free atoms were slightly shaken. Some or all of the outer V ions ended in another filling than the crystal's. The outer ions' other fillings weren't searched, and one may lie lower.", "The remaining notes are on the crystal's structure and ground state.", "The magnetic order is undecided, since the lowest states are too close to rank with confidence."], "on_the_method": {"known_error": "None applies, since it gives no value."}}, "run_times": {"this_property": ["The learned potential PET-OMat, first guess at the structure, which DFT may not use (9 atoms): 9 s on 4 vCPUs (Intel Xeon).", "The learned potential PET-OMat, screening and relaxations of candidate slabs, 3 runs (at most 96 atoms): from 52 s (1 face) to 7.2 min (14 faces) on 16 vCPUs (AMD EPYC), summing to 10 min.", "r²SCAN+U single point, 14 runs (spin-polarised): from 15 s (9 atoms, 405 k-points) to 13 min (72 atoms, 18 k-points, cell with vacuum) on 16 vCPUs (AMD EPYC), summing to 49 min.", "r²SCAN+U single point (9 atoms, 252 k-points, spin-polarised): 43 s on 4 vCPUs (AMD EPYC).", "r²SCAN+U single point, with its SCF unconverged, 2 runs (72 atoms, 66 k-points, spin-polarised, cell with vacuum): 2.0 to 3.8 h each on 32 vCPUs (AMD EPYC).", "r²SCAN+U single point, out of memory (72 atoms, 66 k-points, spin-polarised, cell with vacuum): 11 s on 32 vCPUs (AMD EPYC).", "r²SCAN+U single point (27 atoms, 81 k-points, spin-polarised, cell with vacuum): 6.0 min on 16 vCPUs (AMD EPYC).", "r²SCAN+U relaxation in a fixed cell, 10 runs (spin-polarised): from 38 s (9 atoms, 288 k-points, 8 steps) to 9.7 min (27 atoms, 77 k-points, cell with vacuum, 18 steps) on 16 vCPUs (AMD EPYC), summing to 34 min.", "r²SCAN+U single point with band energies (45 atoms, 112 k-points, bands at 38 k-points, spin-polarised, cell with vacuum): 6.2 min on 16 vCPUs (AMD EPYC).", "r²SCAN+U single point with band energies, 2 runs (9 atoms, bands at 1 k-point, spin-polarised): 12 s (60 k-points) and 22 s (162 k-points) on 4 vCPUs (AMD EPYC).", "HSE06 single point with band energies (9 atoms, 60 k-points, bands at 3 k-points, spin-polarised): 28 s on 16 vCPUs (AMD EPYC).", "HSE06 single point (27 atoms, 18 k-points, spin-polarised, cell with vacuum): 32 min on 16 vCPUs (AMD EPYC).", "Together these used 222 vCPU-hours.", "These runs were for 3 cuts of its faces together."]}}